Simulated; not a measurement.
{"series": "A free film of Hf0.5Zr0.5O2 with faces that come from the fluorite cube's {100}, 6 layers of cations thick, at its crystal's own lattice, with 1 × (O replaced by 2 F) on each face of the cell", "what_changes": "the phase and its face", "about": "These values are gathered from the members' own records, and the series may have further members that aren't given here. A pair of members is compared in the methods that have both. The methods disagree on it if two put it in opposite orders, each by more than any stated margin, and it's otherwise too close to tell if one is within that margin. Signs are counted likewise. A percentage is null where the mean size is within the margin. Agreement between methods doesn't show that they're right.", "quantities": [{"quantity": "the mean surface energy of its two faces, against free HF and H2O at 0 K, in J/m²", "methods_and_checks": ["Single points, in VASP unless another code is named, on r²SCAN+rVV10 structures that the learned potential PET-MAD searched, at 0 K with static nuclei. One-shot HSE06 is HSE06's energy and levels on r²SCAN+rVV10's orbitals, without self-consistency. It hasn't been checked against measurements. A search with twice the effort, from another seed, found a lower form, by over 0.02 J/m², in 3 of 34 films with an ending or moved ions that keep their phase. The largest gain was 0.09 J/m², or 8% of their mean surface energy. The records give the forms so found, but a film with no such start may have missed as much."], "members": [{"member": "antipolar orthorhombic (Pbca), (100)", "note": "The bare film that its change counts from is only metastable, 0.36 J/m² over one that has left the phase, in r²SCAN+rVV10.", "r²SCAN+rVV10": 0.583, "r²SCAN": 0.374, "PBEsol": 0.396, "LDA": 0.475, "one-shot HSE06": 0.361, "HSE06": 0.356}, {"member": "monoclinic (P2₁/c), (001)", "r²SCAN+rVV10": 0.125, "r²SCAN": -0.063, "PBEsol": 0.015, "LDA": 0.06, "one-shot HSE06": -0.06, "HSE06": -0.063}, {"member": "monoclinic (P2₁/c), (010)", "r²SCAN+rVV10": 0.371, "r²SCAN": 0.182, "PBEsol": 0.244, "LDA": 0.308, "one-shot HSE06": 0.192, "HSE06": 0.189}, {"member": "monoclinic (P2₁/c), (100)", "r²SCAN+rVV10": 0.556, "r²SCAN": 0.362, "PBEsol": 0.381, "LDA": 0.471, "one-shot HSE06": 0.349, "HSE06": 0.343}, {"member": "non-polar orthorhombic (Pbcn), (100)", "note": "It was cut through a plane of cations, which left at least one face grooved or stepped, with its outer plane only partly filled. Its layers here are equal groups of cations in order of their heights as cut, and one may span two planes. It lies on another cut of the crystal than the one that breaks the fewest bonds, on which it ended higher or left its phase. Like films may lie on either cut, and a difference between them can be mainly due to that. The bare film that its change counts from lies on another cut of the crystal, so that change includes rearranging the film from one cut to the other. The bare film that its change counts from is only metastable, 0.41 J/m² over one that has left the phase, in r²SCAN+rVV10.", "r²SCAN+rVV10": 0.561, "r²SCAN": 0.348, "PBEsol": 0.315, "LDA": 0.435, "one-shot HSE06": 0.261, "HSE06": 0.254}, {"member": "polar orthorhombic (Pca2₁), (001)", "note": "It has left its phase, as it was cut, and its middle fits the monoclinic (P2₁/c) crystal."}, {"member": "polar orthorhombic (Pca2₁), (010)", "note": "The bare film that its change counts from is only metastable, 0.40 J/m² over one that has left the phase, in r²SCAN+rVV10.", "r²SCAN+rVV10": 0.552, "r²SCAN": 0.351, "PBEsol": 0.37, "LDA": 0.447, "one-shot HSE06": 0.345, "HSE06": 0.341}, {"member": "polar orthorhombic (Pca2₁), (100)", "note": "The bare film that its change counts from is only metastable, 0.04 J/m² over one that has left the phase, in r²SCAN+rVV10.", "r²SCAN+rVV10": 0.132, "r²SCAN": -0.072, "PBEsol": 0.007, "LDA": 0.043, "one-shot HSE06": -0.07, "HSE06": -0.073}, {"member": "tetragonal (P4₂/nmc), (001)", "note": "It has left its phase, as it was cut. The bare film that its change counts from is only metastable, 0.13 J/m² over one that has left the phase, in r²SCAN+rVV10."}, {"member": "tetragonal (P4₂/nmc), (110)", "note": "A film that we count as having left this phase is 0.67 J/m² lower in r²SCAN+rVV10. Any faces with which it leaves its phase are passed over, so its faces needn't be those that it has at other thicknesses. The bare film that its change counts from is only metastable, 0.64 J/m² over one that has left the phase, in r²SCAN+rVV10.", "r²SCAN+rVV10": 0.47, "r²SCAN": 0.255, "PBEsol": 0.326, "LDA": 0.411, "one-shot HSE06": 0.263, "HSE06": 0.259}], "agreement": {"margin": 0.02, "all methods": {"on_each_member's_sign": {"agree": 6, "disagree": 2}, "on_each_pair's_order": {"agree": 21, "disagree": 0, "too_close_to_tell": 7}}, "r²SCAN against r²SCAN+rVV10": {"on_each_member's_sign": {"agree": 6, "disagree": 2}, "on_each_pair's_order": {"agree": 23, "disagree": 0, "too_close_to_tell": 5}, "mean_difference": -0.202, "mean_absolute_difference_as_percent_of_the_mean_size": 48.1, "mean_absolute_difference_in_changes_between_members_as_percent_of_their_mean_size": 6.0}, "PBEsol against r²SCAN+rVV10": {"on_each_member's_sign": {"agree": 6, "disagree": 0, "too_close_to_tell": 2}, "on_each_pair's_order": {"agree": 22, "disagree": 0, "too_close_to_tell": 6}, "mean_difference": -0.162, "mean_absolute_difference_as_percent_of_the_mean_size": 38.7, "mean_absolute_difference_in_changes_between_members_as_percent_of_their_mean_size": 24.3}, "LDA against r²SCAN+rVV10": {"on_each_member's_sign": {"agree": 8, "disagree": 0}, "on_each_pair's_order": {"agree": 23, "disagree": 0, "too_close_to_tell": 5}, "mean_difference": -0.0875, "mean_absolute_difference_as_percent_of_the_mean_size": 20.9, "mean_absolute_difference_in_changes_between_members_as_percent_of_their_mean_size": 13.7}, "one-shot HSE06 against r²SCAN+rVV10": {"on_each_member's_sign": {"agree": 6, "disagree": 2}, "on_each_pair's_order": {"agree": 21, "disagree": 0, "too_close_to_tell": 7}, "mean_difference": -0.214, "mean_absolute_difference_as_percent_of_the_mean_size": 51.0, "mean_absolute_difference_in_changes_between_members_as_percent_of_their_mean_size": 17.5}, "HSE06 against r²SCAN+rVV10": {"on_each_member's_sign": {"agree": 6, "disagree": 2}, "on_each_pair's_order": {"agree": 21, "disagree": 0, "too_close_to_tell": 7}, "mean_difference": -0.218, "mean_absolute_difference_as_percent_of_the_mean_size": 52.1, "mean_absolute_difference_in_changes_between_members_as_percent_of_their_mean_size": 18.3}}}, {"quantity": "the film's energy over the compound's usual crystal, against free HF and H2O at 0 K, in meV per cation", "methods_and_checks": ["Single points, in VASP unless another code is named, on r²SCAN+rVV10 structures that the learned potential PET-MAD searched, at 0 K with static nuclei. One-shot HSE06 is HSE06's energy and levels on r²SCAN+rVV10's orbitals, without self-consistency. It hasn't been checked against measurements. A search with twice the effort, from another seed, found a lower form, by over 0.02 J/m², in 3 of 34 films with an ending or moved ions that keep their phase. The largest gain was 0.09 J/m², or 8% of their mean surface energy. The records give the forms so found, but a film with no such start may have missed as much."], "members": [{"member": "antipolar orthorhombic (Pbca), (100)", "note": "The bare film that its change counts from is only metastable, 0.36 J/m² over one that has left the phase, in r²SCAN+rVV10.", "r²SCAN+rVV10": 182.5, "r²SCAN": 144.1, "PBEsol": 150.0, "LDA": 158.0, "one-shot HSE06": 154.5, "HSE06": 153.7}, {"member": "monoclinic (P2₁/c), (001)", "r²SCAN+rVV10": 34.9, "r²SCAN": -17.1, "PBEsol": 4.4, "LDA": 16.8, "one-shot HSE06": -16.6, "HSE06": -17.2}, {"member": "monoclinic (P2₁/c), (010)", "r²SCAN+rVV10": 102.6, "r²SCAN": 50.2, "PBEsol": 67.5, "LDA": 85.0, "one-shot HSE06": 53.2, "HSE06": 52.2}, {"member": "monoclinic (P2₁/c), (100)", "r²SCAN+rVV10": 158.7, "r²SCAN": 103.3, "PBEsol": 108.8, "LDA": 134.4, "one-shot HSE06": 99.5, "HSE06": 97.9}, {"member": "non-polar orthorhombic (Pbcn), (100)", "note": "It was cut through a plane of cations, which left at least one face grooved or stepped, with its outer plane only partly filled. Its layers here are equal groups of cations in order of their heights as cut, and one may span two planes. It lies on another cut of the crystal than the one that breaks the fewest bonds, on which it ended higher or left its phase. Like films may lie on either cut, and a difference between them can be mainly due to that. The bare film that its change counts from lies on another cut of the crystal, so that change includes rearranging the film from one cut to the other. The bare film that its change counts from is only metastable, 0.41 J/m² over one that has left the phase, in r²SCAN+rVV10.", "r²SCAN+rVV10": 305.1, "r²SCAN": 214.8, "PBEsol": 243.5, "LDA": 328.6, "one-shot HSE06": 162.7, "HSE06": 162.6}, {"member": "polar orthorhombic (Pca2₁), (001)", "note": "It has left its phase, as it was cut, and its middle fits the monoclinic (P2₁/c) crystal.", "r²SCAN+rVV10": 42.4, "r²SCAN": -8.0, "PBEsol": 11.4, "LDA": 21.2, "one-shot HSE06": -6.3, "HSE06": -6.7}, {"member": "polar orthorhombic (Pca2₁), (010)", "note": "The bare film that its change counts from is only metastable, 0.40 J/m² over one that has left the phase, in r²SCAN+rVV10.", "r²SCAN+rVV10": 191.1, "r²SCAN": 151.6, "PBEsol": 157.5, "LDA": 167.0, "one-shot HSE06": 161.5, "HSE06": 160.7}, {"member": "polar orthorhombic (Pca2₁), (100)", "note": "The bare film that its change counts from is only metastable, 0.04 J/m² over one that has left the phase, in r²SCAN+rVV10.", "r²SCAN+rVV10": 73.8, "r²SCAN": 35.6, "PBEsol": 57.0, "LDA": 54.7, "one-shot HSE06": 47.6, "HSE06": 47.2}, {"member": "tetragonal (P4₂/nmc), (001)", "note": "It has left its phase, as it was cut. The bare film that its change counts from is only metastable, 0.13 J/m² over one that has left the phase, in r²SCAN+rVV10.", "r²SCAN+rVV10": 59.9, "r²SCAN": 12.2, "PBEsol": 26.3, "LDA": 19.9, "one-shot HSE06": 7.2, "HSE06": 6.3}, {"member": "tetragonal (P4₂/nmc), (110)", "note": "A film that we count as having left this phase is 0.67 J/m² lower in r²SCAN+rVV10. Any faces with which it leaves its phase are passed over, so its faces needn't be those that it has at other thicknesses. The bare film that its change counts from is only metastable, 0.64 J/m² over one that has left the phase, in r²SCAN+rVV10.", "r²SCAN+rVV10": 223.1, "r²SCAN": 183.7, "PBEsol": 195.6, "LDA": 196.9, "one-shot HSE06": 197.6, "HSE06": 195.5}], "agreement": {"margin": 3.0, "all methods": {"on_each_member's_sign": {"agree": 8, "disagree": 2}, "on_each_pair's_order": {"agree": 42, "disagree": 1, "too_close_to_tell": 2}}, "r²SCAN against r²SCAN+rVV10": {"on_each_member's_sign": {"agree": 8, "disagree": 2}, "on_each_pair's_order": {"agree": 45, "disagree": 0}, "mean_difference": -50.4, "mean_absolute_difference_as_percent_of_the_mean_size": 36.7, "mean_absolute_difference_in_changes_between_members_as_percent_of_their_mean_size": 14.6}, "PBEsol against r²SCAN+rVV10": {"on_each_member's_sign": {"agree": 10, "disagree": 0}, "on_each_pair's_order": {"agree": 45, "disagree": 0}, "mean_difference": -35.2, "mean_absolute_difference_as_percent_of_the_mean_size": 25.6, "mean_absolute_difference_in_changes_between_members_as_percent_of_their_mean_size": 12.5}, "LDA against r²SCAN+rVV10": {"on_each_member's_sign": {"agree": 10, "disagree": 0}, "on_each_pair's_order": {"agree": 44, "disagree": 0, "too_close_to_tell": 1}, "mean_difference": -19.2, "mean_absolute_difference_as_percent_of_the_mean_size": 17.4, "mean_absolute_difference_in_changes_between_members_as_percent_of_their_mean_size": 14.4}, "one-shot HSE06 against r²SCAN+rVV10": {"on_each_member's_sign": {"agree": 8, "disagree": 2}, "on_each_pair's_order": {"agree": 43, "disagree": 1, "too_close_to_tell": 1}, "mean_difference": -51.3, "mean_absolute_difference_as_percent_of_the_mean_size": 37.3, "mean_absolute_difference_in_changes_between_members_as_percent_of_their_mean_size": 31.1}, "HSE06 against r²SCAN+rVV10": {"on_each_member's_sign": {"agree": 8, "disagree": 2}, "on_each_pair's_order": {"agree": 43, "disagree": 1, "too_close_to_tell": 1}, "mean_difference": -52.2, "mean_absolute_difference_as_percent_of_the_mean_size": 38.0, "mean_absolute_difference_in_changes_between_members_as_percent_of_their_mean_size": 31.0}}}, {"quantity": "the film's gap, in eV", "methods_and_checks": ["Single points, in VASP unless another code is named, on r²SCAN+rVV10 structures that the learned potential PET-MAD searched, at 0 K with static nuclei. One-shot HSE06 is HSE06's energy and levels on r²SCAN+rVV10's orbitals, without self-consistency. The crystals' ionisation energies in HSE06, one-shot or self-consistent, against 9 from photoemission on oxides and GaN: 7% off on average (our mark is 10%), and 3 are too large in size; the changes between them are 71% off (mark 50%), and 24 of 27 go the right way. This missed our marks. A search with twice the effort, from another seed, found a lower form, by over 0.02 J/m², in 3 of 34 films with an ending or moved ions that keep their phase. The largest gain was 0.09 J/m², or 8% of their mean surface energy. The records give the forms so found, but a film with no such start may have missed as much. One-shot gaps are wider than self-consistent ones by 10% in TiO2, 32% in CeO2, and within 5% of them in our other compounds that had both."], "members": [{"member": "antipolar orthorhombic (Pbca), (100)", "note": "The bare film that its change counts from is only metastable, 0.36 J/m² over one that has left the phase, in r²SCAN+rVV10.", "r²SCAN+rVV10": 4.62, "one-shot HSE06": 5.86, "HSE06": 5.75}, {"member": "monoclinic (P2₁/c), (001)", "r²SCAN+rVV10": 4.21, "one-shot HSE06": 5.43, "HSE06": 5.31}, {"member": "monoclinic (P2₁/c), (010)", "r²SCAN+rVV10": 4.5, "one-shot HSE06": 5.69, "HSE06": 5.59}, {"member": "monoclinic (P2₁/c), (100)", "r²SCAN+rVV10": 4.41, "one-shot HSE06": 5.61, "HSE06": 5.51}, {"member": "non-polar orthorhombic (Pbcn), (100)", "note": "It was cut through a plane of cations, which left at least one face grooved or stepped, with its outer plane only partly filled. Its layers here are equal groups of cations in order of their heights as cut, and one may span two planes. It lies on another cut of the crystal than the one that breaks the fewest bonds, on which it ended higher or left its phase. Like films may lie on either cut, and a difference between them can be mainly due to that. The bare film that its change counts from lies on another cut of the crystal, so that change includes rearranging the film from one cut to the other. The bare film that its change counts from is only metastable, 0.41 J/m² over one that has left the phase, in r²SCAN+rVV10.", "r²SCAN+rVV10": 5.15, "one-shot HSE06": 6.39, "HSE06": 6.29}, {"member": "polar orthorhombic (Pca2₁), (001)", "note": "It has left its phase, as it was cut, and its middle fits the monoclinic (P2₁/c) crystal.", "r²SCAN+rVV10": 4.28, "one-shot HSE06": 5.49, "HSE06": 5.38}, {"member": "polar orthorhombic (Pca2₁), (010)", "note": "The bare film that its change counts from is only metastable, 0.40 J/m² over one that has left the phase, in r²SCAN+rVV10.", "r²SCAN+rVV10": 4.61, "one-shot HSE06": 5.85, "HSE06": 5.75}, {"member": "polar orthorhombic (Pca2₁), (100)", "note": "The bare film that its change counts from is only metastable, 0.04 J/m² over one that has left the phase, in r²SCAN+rVV10.", "r²SCAN+rVV10": 4.52, "one-shot HSE06": 5.8, "HSE06": 5.67}, {"member": "tetragonal (P4₂/nmc), (001)", "note": "It has left its phase, as it was cut. The bare film that its change counts from is only metastable, 0.13 J/m² over one that has left the phase, in r²SCAN+rVV10.", "r²SCAN+rVV10": 4.55, "one-shot HSE06": 5.82, "HSE06": 5.7}, {"member": "tetragonal (P4₂/nmc), (110)", "note": "A film that we count as having left this phase is 0.67 J/m² lower in r²SCAN+rVV10. Any faces with which it leaves its phase are passed over, so its faces needn't be those that it has at other thicknesses. The bare film that its change counts from is only metastable, 0.64 J/m² over one that has left the phase, in r²SCAN+rVV10.", "r²SCAN+rVV10": 4.32, "one-shot HSE06": 5.58, "HSE06": 5.46}], "agreement": {"margin": 0.05, "all methods": {"on_each_member's_sign": {"agree": 10, "disagree": 0}, "on_each_pair's_order": {"agree": 36, "disagree": 0, "too_close_to_tell": 9}}, "one-shot HSE06 against r²SCAN+rVV10": {"on_each_member's_sign": {"agree": 10, "disagree": 0}, "on_each_pair's_order": {"agree": 36, "disagree": 0, "too_close_to_tell": 9}, "mean_difference": 1.23, "mean_absolute_difference_as_percent_of_the_mean_size": 27.3, "mean_absolute_difference_in_changes_between_members_as_percent_of_their_mean_size": 12.6}, "HSE06 against r²SCAN+rVV10": {"on_each_member's_sign": {"agree": 10, "disagree": 0}, "on_each_pair's_order": {"agree": 37, "disagree": 0, "too_close_to_tell": 8}, "mean_difference": 1.12, "mean_absolute_difference_as_percent_of_the_mean_size": 24.9, "mean_absolute_difference_in_changes_between_members_as_percent_of_their_mean_size": 9.6}}}, {"quantity": "the crystal's ionisation energy through the film's faces, as their mean, in eV", "methods_and_checks": ["Single points, in VASP unless another code is named, on r²SCAN+rVV10 structures that the learned potential PET-MAD searched, at 0 K with static nuclei. One-shot HSE06 is HSE06's energy and levels on r²SCAN+rVV10's orbitals, without self-consistency. The crystals' ionisation energies in HSE06, one-shot or self-consistent, against 9 from photoemission on oxides and GaN: 7% off on average (our mark is 10%), and 3 are too large in size; the changes between them are 71% off (mark 50%), and 24 of 27 go the right way. This missed our marks. A search with twice the effort, from another seed, found a lower form, by over 0.02 J/m², in 3 of 34 films with an ending or moved ions that keep their phase. The largest gain was 0.09 J/m², or 8% of their mean surface energy. The records give the forms so found, but a film with no such start may have missed as much. One-shot gaps are wider than self-consistent ones by 10% in TiO2, 32% in CeO2, and within 5% of them in our other compounds that had both."], "members": [{"member": "antipolar orthorhombic (Pbca), (100)", "note": "The bare film that its change counts from is only metastable, 0.36 J/m² over one that has left the phase, in r²SCAN+rVV10.", "r²SCAN+rVV10": 9.02, "one-shot HSE06": 9.78, "HSE06": 9.86}, {"member": "monoclinic (P2₁/c), (001)", "r²SCAN+rVV10": 7.68, "one-shot HSE06": 8.42, "HSE06": 8.43}, {"member": "monoclinic (P2₁/c), (010)", "r²SCAN+rVV10": 8.14, "one-shot HSE06": 8.87, "HSE06": 8.91}, {"member": "monoclinic (P2₁/c), (100)", "r²SCAN+rVV10": 9.03, "one-shot HSE06": 9.77, "HSE06": 9.86}, {"member": "non-polar orthorhombic (Pbcn), (100)", "note": "It was cut through a plane of cations, which left at least one face grooved or stepped, with its outer plane only partly filled. Its layers here are equal groups of cations in order of their heights as cut, and one may span two planes. It lies on another cut of the crystal than the one that breaks the fewest bonds, on which it ended higher or left its phase. Like films may lie on either cut, and a difference between them can be mainly due to that. The bare film that its change counts from lies on another cut of the crystal, so that change includes rearranging the film from one cut to the other. The bare film that its change counts from is only metastable, 0.41 J/m² over one that has left the phase, in r²SCAN+rVV10.", "r²SCAN+rVV10": 8.86, "one-shot HSE06": 9.61, "HSE06": 9.69}, {"member": "polar orthorhombic (Pca2₁), (001)", "note": "It has left its phase, as it was cut, and its middle fits the monoclinic (P2₁/c) crystal."}, {"member": "polar orthorhombic (Pca2₁), (010)", "note": "The bare film that its change counts from is only metastable, 0.40 J/m² over one that has left the phase, in r²SCAN+rVV10.", "r²SCAN+rVV10": 8.91, "one-shot HSE06": 9.67, "HSE06": 9.74}, {"member": "polar orthorhombic (Pca2₁), (100)", "note": "The bare film that its change counts from is only metastable, 0.04 J/m² over one that has left the phase, in r²SCAN+rVV10.", "r²SCAN+rVV10": 8.22, "one-shot HSE06": 8.97, "HSE06": 9.01}, {"member": "tetragonal (P4₂/nmc), (001)", "note": "It has left its phase, as it was cut. The bare film that its change counts from is only metastable, 0.13 J/m² over one that has left the phase, in r²SCAN+rVV10."}, {"member": "tetragonal (P4₂/nmc), (110)", "note": "A film that we count as having left this phase is 0.67 J/m² lower in r²SCAN+rVV10. Any faces with which it leaves its phase are passed over, so its faces needn't be those that it has at other thicknesses. The bare film that its change counts from is only metastable, 0.64 J/m² over one that has left the phase, in r²SCAN+rVV10.", "r²SCAN+rVV10": 8.58, "one-shot HSE06": 9.29, "HSE06": 9.36}], "agreement": {"margin": 0.05, "all methods": {"on_each_member's_sign": {"agree": 8, "disagree": 0}, "on_each_pair's_order": {"agree": 26, "disagree": 0, "too_close_to_tell": 2}}, "one-shot HSE06 against r²SCAN+rVV10": {"on_each_member's_sign": {"agree": 8, "disagree": 0}, "on_each_pair's_order": {"agree": 26, "disagree": 0, "too_close_to_tell": 2}, "mean_difference": 0.742, "mean_absolute_difference_as_percent_of_the_mean_size": 8.7, "mean_absolute_difference_in_changes_between_members_as_percent_of_their_mean_size": 3.3}, "HSE06 against r²SCAN+rVV10": {"on_each_member's_sign": {"agree": 8, "disagree": 0}, "on_each_pair's_order": {"agree": 26, "disagree": 0, "too_close_to_tell": 2}, "mean_difference": 0.802, "mean_absolute_difference_as_percent_of_the_mean_size": 9.4, "mean_absolute_difference_in_changes_between_members_as_percent_of_their_mean_size": 6.9}}}, {"quantity": "the energy of the change from the bare film, against free HF and H2O at 0 K, in eV for each (O replaced by 2 F)", "methods_and_checks": ["Single points, in VASP unless another code is named, on r²SCAN+rVV10 structures that the learned potential PET-MAD searched, at 0 K with static nuclei. One-shot HSE06 is HSE06's energy and levels on r²SCAN+rVV10's orbitals, without self-consistency. It hasn't been checked against measurements. A search with twice the effort, from another seed, found a lower form, by over 0.02 J/m², in 3 of 34 films with an ending or moved ions that keep their phase. The largest gain was 0.09 J/m², or 8% of their mean surface energy. The records give the forms so found, but a film with no such start may have missed as much."], "members": [{"member": "antipolar orthorhombic (Pbca), (100)", "note": "The bare film that its change counts from is only metastable, 0.36 J/m² over one that has left the phase, in r²SCAN+rVV10.", "r²SCAN+rVV10": -2.733, "r²SCAN": -2.667, "PBEsol": -2.374, "LDA": -2.609, "one-shot HSE06": -2.461, "HSE06": -2.461}, {"member": "monoclinic (P2₁/c), (001)", "r²SCAN+rVV10": -2.988, "r²SCAN": -2.877, "PBEsol": -2.663, "LDA": -3.065, "one-shot HSE06": -2.662, "HSE06": -2.662}, {"member": "monoclinic (P2₁/c), (010)", "r²SCAN+rVV10": -2.183, "r²SCAN": -2.127, "PBEsol": -1.909, "LDA": -2.221, "one-shot HSE06": -1.929, "HSE06": -1.933}, {"member": "monoclinic (P2₁/c), (100)", "r²SCAN+rVV10": -2.583, "r²SCAN": -2.524, "PBEsol": -2.253, "LDA": -2.478, "one-shot HSE06": -2.345, "HSE06": -2.349}, {"member": "non-polar orthorhombic (Pbcn), (100)", "note": "It was cut through a plane of cations, which left at least one face grooved or stepped, with its outer plane only partly filled. Its layers here are equal groups of cations in order of their heights as cut, and one may span two planes. It lies on another cut of the crystal than the one that breaks the fewest bonds, on which it ended higher or left its phase. Like films may lie on either cut, and a difference between them can be mainly due to that. The bare film that its change counts from lies on another cut of the crystal, so that change includes rearranging the film from one cut to the other. The bare film that its change counts from is only metastable, 0.41 J/m² over one that has left the phase, in r²SCAN+rVV10.", "r²SCAN+rVV10": -3.141, "r²SCAN": -3.123, "PBEsol": -2.857, "LDA": -3.006, "one-shot HSE06": -3.009, "HSE06": -3.01}, {"member": "polar orthorhombic (Pca2₁), (010)", "note": "The bare film that its change counts from is only metastable, 0.40 J/m² over one that has left the phase, in r²SCAN+rVV10.", "r²SCAN+rVV10": -2.735, "r²SCAN": -2.67, "PBEsol": -2.379, "LDA": -2.614, "one-shot HSE06": -2.466, "HSE06": -2.466}, {"member": "polar orthorhombic (Pca2₁), (100)", "note": "The bare film that its change counts from is only metastable, 0.04 J/m² over one that has left the phase, in r²SCAN+rVV10.", "r²SCAN+rVV10": -2.772, "r²SCAN": -2.664, "PBEsol": -2.447, "LDA": -2.832, "one-shot HSE06": -2.422, "HSE06": -2.422}, {"member": "tetragonal (P4₂/nmc), (001)", "note": "It has left its phase, as it was cut. The bare film that its change counts from is only metastable, 0.13 J/m² over one that has left the phase, in r²SCAN+rVV10.", "r²SCAN+rVV10": -2.931, "r²SCAN": -2.892, "PBEsol": -2.714, "LDA": -3.114, "one-shot HSE06": -2.786, "HSE06": -2.785}, {"member": "tetragonal (P4₂/nmc), (110)", "note": "A film that we count as having left this phase is 0.67 J/m² lower in r²SCAN+rVV10. Any faces with which it leaves its phase are passed over, so its faces needn't be those that it has at other thicknesses. The bare film that its change counts from is only metastable, 0.64 J/m² over one that has left the phase, in r²SCAN+rVV10.", "r²SCAN+rVV10": -2.819, "r²SCAN": -2.725, "PBEsol": -2.515, "LDA": -2.909, "one-shot HSE06": -2.537, "HSE06": -2.54}], "agreement": {"margin": 0.03, "all methods": {"on_each_member's_sign": {"agree": 9, "disagree": 0}, "on_each_pair's_order": {"agree": 30, "disagree": 5, "too_close_to_tell": 1}}, "r²SCAN against r²SCAN+rVV10": {"on_each_member's_sign": {"agree": 9, "disagree": 0}, "on_each_pair's_order": {"agree": 32, "disagree": 0, "too_close_to_tell": 4}, "mean_difference": 0.0684, "mean_absolute_difference_as_percent_of_the_mean_size": 2.5, "mean_absolute_difference_in_changes_between_members_as_percent_of_their_mean_size": 12.0}, "PBEsol against r²SCAN+rVV10": {"on_each_member's_sign": {"agree": 9, "disagree": 0}, "on_each_pair's_order": {"agree": 34, "disagree": 1, "too_close_to_tell": 1}, "mean_difference": 0.308, "mean_absolute_difference_as_percent_of_the_mean_size": 11.1, "mean_absolute_difference_in_changes_between_members_as_percent_of_their_mean_size": 16.8}, "LDA against r²SCAN+rVV10": {"on_each_member's_sign": {"agree": 9, "disagree": 0}, "on_each_pair's_order": {"agree": 32, "disagree": 3, "too_close_to_tell": 1}, "mean_difference": 0.00411, "mean_absolute_difference_as_percent_of_the_mean_size": 3.7, "mean_absolute_difference_in_changes_between_members_as_percent_of_their_mean_size": 44.8}, "one-shot HSE06 against r²SCAN+rVV10": {"on_each_member's_sign": {"agree": 9, "disagree": 0}, "on_each_pair's_order": {"agree": 32, "disagree": 3, "too_close_to_tell": 1}, "mean_difference": 0.252, "mean_absolute_difference_as_percent_of_the_mean_size": 9.1, "mean_absolute_difference_in_changes_between_members_as_percent_of_their_mean_size": 27.5}, "HSE06 against r²SCAN+rVV10": {"on_each_member's_sign": {"agree": 9, "disagree": 0}, "on_each_pair's_order": {"agree": 32, "disagree": 3, "too_close_to_tell": 1}, "mean_difference": 0.251, "mean_absolute_difference_as_percent_of_the_mean_size": 9.1, "mean_absolute_difference_in_changes_between_members_as_percent_of_their_mean_size": 27.6}}}, {"quantity": "the mean surface stress, in N/m", "methods_and_checks": ["Single points, in VASP unless another code is named, on r²SCAN+rVV10 structures that the learned potential PET-MAD searched, at 0 K with static nuclei. One-shot HSE06 is HSE06's energy and levels on r²SCAN+rVV10's orbitals, without self-consistency. It hasn't been checked against measurements. A search with twice the effort, from another seed, found a lower form, by over 0.02 J/m², in 3 of 34 films with an ending or moved ions that keep their phase. The largest gain was 0.09 J/m², or 8% of their mean surface energy. The records give the forms so found, but a film with no such start may have missed as much."], "members": [{"member": "antipolar orthorhombic (Pbca), (100)", "note": "The bare film that its change counts from is only metastable, 0.36 J/m² over one that has left the phase, in r²SCAN+rVV10.", "r²SCAN+rVV10": -0.27}, {"member": "monoclinic (P2₁/c), (001)", "r²SCAN+rVV10": 0.85}, {"member": "monoclinic (P2₁/c), (010)", "r²SCAN+rVV10": 1.15}, {"member": "monoclinic (P2₁/c), (100)", "r²SCAN+rVV10": 0.52}, {"member": "non-polar orthorhombic (Pbcn), (100)", "note": "It was cut through a plane of cations, which left at least one face grooved or stepped, with its outer plane only partly filled. Its layers here are equal groups of cations in order of their heights as cut, and one may span two planes. It lies on another cut of the crystal than the one that breaks the fewest bonds, on which it ended higher or left its phase. Like films may lie on either cut, and a difference between them can be mainly due to that. The bare film that its change counts from lies on another cut of the crystal, so that change includes rearranging the film from one cut to the other. The bare film that its change counts from is only metastable, 0.41 J/m² over one that has left the phase, in r²SCAN+rVV10.", "r²SCAN+rVV10": -1.62}, {"member": "polar orthorhombic (Pca2₁), (001)", "note": "It has left its phase, as it was cut, and its middle fits the monoclinic (P2₁/c) crystal."}, {"member": "polar orthorhombic (Pca2₁), (010)", "note": "The bare film that its change counts from is only metastable, 0.40 J/m² over one that has left the phase, in r²SCAN+rVV10.", "r²SCAN+rVV10": -0.13}, {"member": "polar orthorhombic (Pca2₁), (100)", "note": "The bare film that its change counts from is only metastable, 0.04 J/m² over one that has left the phase, in r²SCAN+rVV10.", "r²SCAN+rVV10": -0.3}, {"member": "tetragonal (P4₂/nmc), (001)", "note": "It has left its phase, as it was cut. The bare film that its change counts from is only metastable, 0.13 J/m² over one that has left the phase, in r²SCAN+rVV10."}, {"member": "tetragonal (P4₂/nmc), (110)", "note": "A film that we count as having left this phase is 0.67 J/m² lower in r²SCAN+rVV10. Any faces with which it leaves its phase are passed over, so its faces needn't be those that it has at other thicknesses. The bare film that its change counts from is only metastable, 0.64 J/m² over one that has left the phase, in r²SCAN+rVV10.", "r²SCAN+rVV10": 1.71}]}, {"quantity": "the vacuum's level beside the polarisation's negative face, over that beside its positive one, in eV", "methods_and_checks": ["Single points, in VASP unless another code is named, on r²SCAN+rVV10 structures that the learned potential PET-MAD searched, at 0 K with static nuclei. One-shot HSE06 is HSE06's energy and levels on r²SCAN+rVV10's orbitals, without self-consistency. It hasn't been checked against measurements. A search with twice the effort, from another seed, found a lower form, by over 0.02 J/m², in 3 of 34 films with an ending or moved ions that keep their phase. The largest gain was 0.09 J/m², or 8% of their mean surface energy. The records give the forms so found, but a film with no such start may have missed as much."], "members": [{"member": "polar orthorhombic (Pca2₁), (001)", "note": "It has left its phase, as it was cut, and its middle fits the monoclinic (P2₁/c) crystal.", "r²SCAN+rVV10": 0.44, "r²SCAN": 0.44, "PBEsol": 0.41, "LDA": 0.4}, {"member": "polar orthorhombic (Pca2₁), (100)", "note": "The bare film that its change counts from is only metastable, 0.04 J/m² over one that has left the phase, in r²SCAN+rVV10.", "r²SCAN+rVV10": 0.2, "r²SCAN": 0.2, "PBEsol": 0.18, "LDA": 0.17}], "agreement": {"margin": 0.05, "all methods": {"on_each_member's_sign": {"agree": 2, "disagree": 0}, "on_each_pair's_order": {"agree": 1, "disagree": 0}}, "r²SCAN against r²SCAN+rVV10": {"on_each_member's_sign": {"agree": 2, "disagree": 0}, "on_each_pair's_order": {"agree": 1, "disagree": 0}, "mean_difference": 0.0, "mean_absolute_difference_as_percent_of_the_mean_size": 0.0, "mean_absolute_difference_in_changes_between_members_as_percent_of_their_mean_size": 0.0}, "PBEsol against r²SCAN+rVV10": {"on_each_member's_sign": {"agree": 2, "disagree": 0}, "on_each_pair's_order": {"agree": 1, "disagree": 0}, "mean_difference": -0.025, "mean_absolute_difference_as_percent_of_the_mean_size": 7.8, "mean_absolute_difference_in_changes_between_members_as_percent_of_their_mean_size": 4.2}, "LDA against r²SCAN+rVV10": {"on_each_member's_sign": {"agree": 2, "disagree": 0}, "on_each_pair's_order": {"agree": 1, "disagree": 0}, "mean_difference": -0.035, "mean_absolute_difference_as_percent_of_the_mean_size": 10.9, "mean_absolute_difference_in_changes_between_members_as_percent_of_their_mean_size": 4.2}}}, {"quantity": "the polar shift in the film's middle, as a percentage of the crystal's", "methods_and_checks": ["Single points, in VASP unless another code is named, on r²SCAN+rVV10 structures that the learned potential PET-MAD searched, at 0 K with static nuclei. One-shot HSE06 is HSE06's energy and levels on r²SCAN+rVV10's orbitals, without self-consistency. It hasn't been checked against measurements. A search with twice the effort, from another seed, found a lower form, by over 0.02 J/m², in 3 of 34 films with an ending or moved ions that keep their phase. The largest gain was 0.09 J/m², or 8% of their mean surface energy. The records give the forms so found, but a film with no such start may have missed as much."], "members": [{"member": "polar orthorhombic (Pca2₁), (001)", "note": "It has left its phase, as it was cut, and its middle fits the monoclinic (P2₁/c) crystal."}, {"member": "polar orthorhombic (Pca2₁), (010)", "note": "The bare film that its change counts from is only metastable, 0.40 J/m² over one that has left the phase, in r²SCAN+rVV10.", "r²SCAN+rVV10": 104.0}, {"member": "polar orthorhombic (Pca2₁), (100)", "note": "The bare film that its change counts from is only metastable, 0.04 J/m² over one that has left the phase, in r²SCAN+rVV10.", "r²SCAN+rVV10": 97.0}]}]}